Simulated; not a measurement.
{"formula": "NiO", "space_group": "Fm-3m", "property": "the formation energy and the cohesive energy", "method": {"name": "the RPA on formation and cohesion, starting from the crystal as relaxed in r²SCAN+U (U = 2.4 eV on Ni)", "program": "VASP 6.6.1", "as_run": ["VASP calculated the energy by the RPA, with exact exchange, on r²SCAN's orbitals, for the structure that r²SCAN+U relaxed, and moved no atom."], "by_quantity": ["formation energy: RPA; from ferromagnetic fcc Ni and O₂ molecules", "cohesive energy: RPA"], "in_general": "Exact exchange plus correlation in the random-phase approximation (RPA), on r²SCAN's orbitals, for the relaxed crystal, its elements and most free atoms, without vibrations. It takes metals and magnets. In our tests it missed 41 measured formation enthalpies by 0.05 eV per atom on average, and r²SCAN by 0.07. Twelve light insulators' cohesive energies were 0.1 to 0.4 eV per atom below the measurements in Goldzak et al. (2022). VASP gives the exchange and correlation energies. In a second check, our DFT code repeats them for the crystal and most elements, but no free atom. Our own scripts combine and extrapolate runs with several cutoffs, k-meshes, boxes and frozen cores.", "caveats": ["In our tests on six magnetic compounds with O, S or F and no f element, VASP's RPA missed the measured formation enthalpies by 0.05 eV per atom on average (r²SCAN by 0.08), and bound NiO 0.12 too weakly.", "The error is judged from the changes with the k-mesh and from tests against a second program. The cohesive energy's error also has an allowance for the free atoms, which is largest, and partly a guess, for an open d shell. Both errors leave out the RPA's own error.", "The RPA's orbitals, r²SCAN's and not PBEsol's, were chosen here partly because they matched measured energies and volumes slightly better, in tests that may have included this crystal."]}, "notes": ["VASP calculated the energy by the RPA, with exact exchange, on r²SCAN's orbitals, for the structure that r²SCAN+U relaxed, and moved no atom.", "In our tests on six magnetic compounds with O, S or F and no f element, VASP's RPA missed the measured formation enthalpies by 0.05 eV per atom on average (r²SCAN by 0.08), and bound NiO 0.12 too weakly. Our DFT code's RPA bound NiO and MnO 0.03 and 0.09 more weakly than VASP's did, so a formation energy's error allows 0.03 eV for each μB.", "The error is judged from the changes with the k-mesh and from tests against a second program. The cohesive energy's error also has an allowance for the free atoms, which is largest, and partly a guess, for an open d shell. Both errors leave out the RPA's own error. The calculations went as far as 125 k-points for NiO."], "structure": {"cell": {"a": 4.183}, "sites": [["Ni", "4a", 0, 0, 0], ["O", "4b", 0.5, 0.5, 0.5]], "relaxed_in": "r²SCAN+U (U = 2.4 eV on Ni)", "starting_structure": "a measured one from the Crystallography Open Database"}, "values": {"formation_energy_by_the_RPA_in_eV_per_atom": "-1.13 (from ferromagnetic fcc Ni and O₂ molecules)", "cohesive_energy_by_the_RPA_in_eV_per_atom": 4.48}, "notes_on_the_results": {"notes": ["Formation energy by the RPA: −1.13 ± 0.05 eV per atom, from ferromagnetic fcc Ni (space group Fm-3m) and O₂ molecules, whose energies were found beforehand. r²SCAN makes the moments of metallic Ni too large, so the magnetic part of its energy is the RPA's on PBEsol's orbitals, which in VASP changes the metal's energy by only 0.001 eV for each Ni atom. Solid Ni is as r²SCAN+rVV10 relaxed it.", "r²SCAN+U itself gives a formation energy of −1.234 eV per atom, from Ni's fitted energy and O₂'s fitted energy.", "Cohesive energy by the RPA: 4.48 ± 0.31 eV per atom, from free atoms, without zero-point motion. For comparison, it gives 4.3 ± 0.6 for ferromagnetic fcc Ni and 2.46 for O₂ molecules, in eV per atom.", "NiO was run with spin, in the magnetic order that it was relaxed in, and r²SCAN's orbitals give it up to 1.6 μB on an atom."], "on_the_method": {"uncertainty_of_the_calculation": {"formation energy": "0.05 eV per atom", "cohesive energy": "0.31 eV per atom"}}}, "run_times": {"this_calculation": ["Choice of k-meshes: 1 s on 4 vCPUs (AMD EPYC).", "VASP, r²SCAN ground state, 2 runs (4 atoms, spin-polarised): 24 s (3×3×3 k-mesh) and 1.8 min (864 k-points) on 16 vCPUs (Intel Xeon).", "VASP, RPA@r²SCAN total energy with its ground state (4 atoms, 3×3×3 k-mesh, 540 eV cutoff, all bands, 360 eV response cutoff, spin-polarised): 9.1 min on 32 vCPUs (Intel Xeon).", "VASP, RPA@r²SCAN total energy at reduced cutoffs with its ground state, 2 runs (4 atoms, 400 eV cutoff, bands to 220 eV, 150 eV response cutoff, spin-polarised): 99 s (3×3×3 k-mesh) and 5.5 min (4×4×4 k-mesh) on 16 vCPUs (AMD EPYC).", "VASP, RPA@r²SCAN total energy at reduced cutoffs with its ground state (4 atoms, 5×5×5 k-mesh, 400 eV cutoff, bands to 220 eV, 150 eV response cutoff, spin-polarised): 7.6 min on 32 vCPUs (Intel Xeon).", "Together these used 11 vCPU-hours."]}}